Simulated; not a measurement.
{"formula": "KCeCoSe3", "space_group": "Cmcm", "property": "orbital make-up of the electronic states", "method": {"name": "r²SCAN+rVV10, with Löwdin's projections of the states", "program": "our DFT code", "known_error": "In our tests on 61 crystals, our DFT code and VASP agreed within 0.05 eV on a centre and 1 point on a share nine times in ten, but another choice of orbitals often changes a share by 10 to 60% of itself, and typically moves a centre by 0.1 eV, or by 0.3 for an early metal's d and 0.7 for a metal's p."}, "notes": ["Our DFT code projects the states on free atoms' orbitals, made orthogonal by Löwdin's method, and our own script averages over energy, so counts and shares are approximate.", "A shell's centre is the mean energy of the middle 80% of its filled states, over all its element's atoms, and its marks are the means around their 10% and 90% points. Its count includes its share of the bonds, so a formally empty shell has one too.", "Energies are from the Fermi level, and states are counted down to −12 eV, or −17 for K 3p, Ce 5d and Se 4p. A shell may have gaps between its marks, so its centre is a mean and needn't be a level. Weight in a distant band can pull a mark far out, and the centre too.", "Densities of states are of both spins, and are converged to about 5%, except beside narrow peaks and in dips. Those at the Fermi level are averaged over about 0.1 eV, so beside a steep edge they take in its tail.", "The empty d shell of K isn't projected on, though those of Ca, Sr and Ba are. So the other atoms' figures take in part of that weight, and can read up to about a fifth higher than they would beside one of those three.", "The rest of the states lies in shells that aren't named, such as most elements' outer s, or in no orbital, as between the atoms. Most metals' empty p shells aren't projected on, so their neighbours' counts and shares take in part of that weight.", "The d shell of Ce is wide enough to take in part of the neighbours' states, so its weight in the filled states and at the Fermi level can be too high.", "These states are calculated without spin–orbit coupling, which would split Ce 4f and Se 4p.", "The remaining notes are on the crystal's structure and ground state.", "r²SCAN leaves the 4f electron of trivalent Ce at the Fermi level, which can make an insulator a metal. A partly filled 4f shell has several states in r²SCAN, and a calculation can end in one that is up to 0.1 eV per atom above the lowest.", "Without a U, r²SCAN+rVV10 can turn an insulating sulfide or selenide with moments into a metal, as r²SCAN did GaV₄S₈ in our tests, though most such metals had no gap in HSE06 either.", "r²SCAN+rVV10 can give a metal moments that are too large, or that the real one lacks, and can choose the wrong order.", "r²SCAN puts the magnetic metals Cr, Fe and Co too low in energy beside many of their compounds, so this crystal's energy above the hull may be too high."], "caution": "The crystal's structure or ground state is in some doubt; see the notes after the results.", "structure": {"cell": {"a": 4.172, "b": 14.315, "c": 11.015}, "sites": [["K", "4c", 0, 0.257, 0.25], ["Ce", "4a", 0, 0, 0], ["Co", "4c", 0, 0.5333, 0.25], ["Se", "4c", 0, 0.9339, 0.25], ["Se", "8f", 0, 0.3691, 0.5724]], "relaxed_in": "r²SCAN+rVV10", "starting_structure": "a calculated one from the Alexandria database"}, "values": {"filled_shells": {"K 3p": {"electrons_per_atom": 6.0, "centre_eV": -14.14, "lower_mark_eV": -14.3, "upper_mark_eV": -13.9}, "Ce 5d": {"electrons_per_atom": 2.0, "centre_eV": null, "lower_mark_eV": null, "upper_mark_eV": -1.5}, "Ce 4f": {"electrons_per_atom": 1.2, "centre_eV": -0.55, "lower_mark_eV": -2.3, "upper_mark_eV": -0.1}, "Co 3d": {"electrons_per_atom": 7.5, "centre_eV": -2.87, "lower_mark_eV": -4.5, "upper_mark_eV": -1.0}, "Se 4p": {"electrons_per_atom": 4.7, "centre_eV": -2.79, "lower_mark_eV": -4.4, "upper_mark_eV": -1.3}}, "states_at_the_fermi_level_per_eV_per_atom": 0.4, "mean_states_per_eV_per_atom_in_ranges_from_the_fermi_level": {"−1.5 to 0 eV": 0.57, "−0.3 to 0 eV": 0.51, "0 to 0.3 eV": 0.23, "0 to 1.5 eV": 1.15}, "shares_at_the_fermi_level_percent": {"Ce 4f": 86, "Co 3d": 8, "Ce 5d": 2, "Se 4p": 2, "the rest": 1}, "states_at_the_fermi_level_per_eV_per_atom_of_its_element": {"Ce 5d": 0.052, "Ce 4f": 2.09, "Co 3d": 0.2, "Se 4p": 0.016}}, "ground_state": {"method": "r²SCAN+rVV10", "program": "our DFT code", "energy_above_hull_meV_per_atom": 36, "magnetic_order": "antiferromagnetic", "kind_of_order_is_decided_in_this_method": false}, "notes_on_the_results": {"notes": ["Part of Ce 5d lies far down, among the s bands, which pull its lower mark down to −11.7 eV, and can pull its centre too, which comes out at −3.83 eV, so neither is given as a value.", "Within 1.5 eV of the Fermi level the density of states, per eV and atom and averaged over about 0.1 eV, is highest (3.69) at +1.45 eV. Within 1.5 eV of the Fermi level it is lowest (0.008) at −0.65 eV.", "The remaining notes are on the crystal's structure and ground state.", "The magnetic order is undecided, since the lowest states are too close to rank with confidence."]}, "run_times": {"this_property": ["Our DFT code, r²SCAN+rVV10 single point with density of states (24 atoms, 108 k-points, 480-point k-mesh for the density of states, spin-polarised): 9.1 min on 16 vCPUs (Intel Xeon)."]}}